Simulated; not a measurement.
{"formula": "La7Zn", "space_group": "Fm-3m", "property": "optical response and colour of a metal", "method": {"name": "r²SCAN", "program": "dft", "known_error": "In our tests on 21 metals, its reflectance near 633 nm missed the measured one by 4 percentage points in the median, but by 19 to 28 in copper, TiN and AuAl₂, and in an earlier test by 38 in VN."}, "notes": ["The spectrum is that of independent particles, without local fields or spin–orbit coupling. The free electrons' damping isn't calculated, but taken as 0.1 eV. The transitions between bands are smeared by 0.1 eV, and their lifetimes, which would smooth peaks and dips, are left out.", "A reflectance is a flat surface's at normal incidence, and the colour is that of its mirror reflection in daylight. They and ε are means over polarisations. The film is free-standing and has that mean ε, and the sunlight is AM1.5G. The sphere is far smaller than the wavelength, and a value for a range is a mean over photon energy.", "r²SCAN misplaces the f levels of La, so the transitions from or to them are unreliable.", "The lowest plasmon is taken as the first energy at which ε₁ rises through zero with an ε₂ under 2, or under 5 if that zero is sharp. The strongest peak of energy loss can lie far higher. Over 8 eV ε₁ often grazes zero, so the plasmon can be many eV wide, and another zero could have counted. Its energy hasn't been tested against measurement."], "structure": {"cell": {"a": 10.183}, "sites": [["La", "4a", 0, 0, 0], ["La", "24d", 0, 0.25, 0.25], ["Zn", "4b", 0.5, 0.5, 0.5]], "relaxed_in": "r²SCAN", "starting_structure": "a calculated one from the Alexandria database"}, "values": {"unscreened_plasma_energy_of_free_electrons_eV": 3.07, "lowest_plasmon_eV": 9.46, "interband_onset_eV": null, "reflectance_percent": {"450 nm": 77, "550 nm": 76, "633 nm": 76, "650 nm": 76}, "permittivity_at_633_nm": {"ε1": -21, "ε2": 22}, "interband_ε2": {"0.5 eV": 152, "0.75 eV": 96, "1 eV": 88, "1.25 eV": 50, "1.5 eV": 35, "2 eV": 21, "3 eV": 7.0, "5 eV": 5.1}, "plasmonic_quality_−ε1/ε2_at_633_nm": 0.94, "colour_CIELAB": {"L*": 90, "a*": -1, "b*": -1, "C*": 1}, "sunlight_absorbed_by_an_opaque_piece_percent": 24, "daylight_through_a_10_nm_film_percent": 18, "absorption_of_a_small_sphere_in_water_um2_per_um3": {"400 to 700 nm": 12, "700 to 1350 nm": 2.5}, "mean_interband_ε2_from_800_to_2500_nm": 78}, "ground_state": {"method": "r²SCAN", "program": "dft", "energy_above_hull_meV_per_atom": 75, "magnetic_order": "none"}, "notes_on_the_results": {"notes": ["With the transitions between bands, the lowest plasmon lies at 9.46 eV, where the mean ε₁ rises through zero and ε₂, with the free electrons' part, is 0.41.", "Up to 8 eV, the mean ε₂ of the transitions between bands has a local peak of 5.9 at 4.5 eV. It is already over 1 at 0.3 eV, the lowest energy that is looked at, so no onset is given. A clear window, in which it stays under 1 just above the plasmon, is looked for only where the plasmon lies under 5 eV.", "Between 0.5 and 5 eV, a small sphere of it in water absorbs with its most prominent peak at 3.98 eV, where its cross-section for each volume is 92 μm² per μm³ and ε is −3.9 + 4.6i. The sphere's plasmon needs ε₁ near −3.5 and a small ε₂."]}, "run_times": {"this_property": ["r²SCAN single point with independent-particle optics (8 atoms, 6×6×6 k-mesh, 200 bands, k·p interpolation between the k-points): 73 s on 4 vCPUs (AMD EPYC)."]}}